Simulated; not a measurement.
{"formula": "Tl2ScInBr6", "space_group": "R-3", "property": "Bader charges", "method": {"name": "r²SCAN+rVV10, with Bader's analysis of the density", "program": "our DFT code", "known_error": "In our tests on over 100 crystals, our DFT code's and VASP's mean charges of an element differed by 0.01 e in the median, and by about 0.3 e at most, in perchlorates, where our DFT code's match a calculation with all the electrons."}, "notes": ["A Bader charge is not an oxidation state: in a salt it's usually smaller, and in an alloy it also counts how the atoms share the space.", "Our own script averages the atoms' charges, and gives any maximum of the density on a bond between two like atoms of a non-metal or metalloid to those atoms.", "The values leave out spin–orbit coupling.", "The remaining notes are on the crystal's structure and ground state.", "The gap of a halide in r²SCAN+rVV10 is typically 25 to 35% too narrow, by our tests.", "With spin–orbit coupling a gap in r²SCAN+rVV10 is usually too narrow, so it needn't be nearer the real one than the gap without."], "structure": {"cell": {"a": 8.266, "c": 17.075}, "sites": [["Tl", "6c", 0, 0, 0.2434], ["Sc", "3a", 0, 0, 0], ["In", "3b", 0, 0, 0.5], ["Br", "18f", 0.0393, 0.2791, 0.0889]], "relaxed_in": "r²SCAN+rVV10", "starting_structure": "a calculated one from the Alexandria database"}, "values": {"mean_charges_e": {"Tl": 0.72, "Sc": 1.91, "In": 0.76, "Br": -0.69}, "mean_basin_volumes_Å3": {"Tl": 35.0, "Sc": 10.3, "In": 30.7, "Br": 37.5}}, "ground_state": {"method": "r²SCAN+rVV10", "program": "our DFT code", "energy_above_hull_meV_per_atom": 41, "magnetic_order": "none"}, "notes_on_the_results": {"notes": ["The remaining notes are on the crystal's structure and ground state.", "The crystal's relaxation began in space group R3 with 10 atoms in the primitive cell, and ended within 0.03 Å of the higher symmetry of space group R-3."]}, "run_times": {"this_property": ["Our DFT code, r²SCAN+rVV10 single point with Bader charges (10 atoms, 5×5×5 k-mesh): 54 s on 4 vCPUs (Intel Xeon)."]}}